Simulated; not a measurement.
{"step": "MoO(OH)Cl2* + H* → MoOCl2* + H2O*", "face": "tetragonal MoSi₂(112)", "about": "Part of a network of reactions for the thermal atomic layer deposition of MoSi2 on itself. The slab was cut from the crystal at rev-vdW-DF2's lattice (a = 3.215, c = 7.867 Å), and is 8.3 Å thick, with its lowest 57% of atoms held and Si outermost. In rev-vdW-DF2 it had the lowest surface energy of 19 endings of 9 low-index faces that aren't polar, each in its smallest cell, at chemical potentials midway between those of the film's equilibria with its two neighbouring solids. In rev-vdW-DF2's tests of this slab with Cl, CO and an adatom, a finer k-mesh than the energies' moved an energy of adsorption by up to 0.02 eV (1.8%), a wider cell (where the site was the same) by 0.03 eV (2.3%), and more held layers by 0.09 eV (7.4%), where the percentages are of those energies' mean size. Its outer atoms shift off their symmetric places, in patterns that lie within 0.02 eV a cell of one another. The film is taken to be this form of the crystal, though it may grow in another, or be amorphous.", "method": "Plane-wave PAW DFT in our DFT code. rev-vdW-DF2 made the structures and vibrations, from starts that learned potentials proposed, and r²SCAN+rVV10, optB88-vdW and RPBE are single points on those structures. optB88-vdW is close kin to rev-vdW-DF2, so their agreement shows little, and RPBE has no dispersion, so it binds large fragments too weakly. A star marks what is adsorbed. Each fragment is alone in its cell on a clean face, where a film that grows is crowded and rough. Energies are electronic, with no zero-point energy unless they say so. The slab is Mo24Si60, with its lowest 48 atoms held, in a cell of 1.24 nm² by 25 Å, with a dipole correction. Its k-mesh is 2×2 shifted for structures and 3×3 for energies, which are extrapolated from a Gaussian smearing of 0.2 eV. Each energy had a search for lower electronic states. rev-vdW-DF2's also tested for a magnet, and the other methods have spin only where it found one. Reactants and products are each at their lowest found, and apart, from runs that aren't among those timed here.", "search": "The learned potential PET-MAD began 36 scans and 80 guesses with the bonds half made, and refined the lowest.", "known_errors": ["Against 9 binding energies of H, O and small molecules on Ru, Rh and Ir, derived from measurements, the mean absolute error was 0.33 eV (29% of the mean size) in rev-vdW-DF2, 0.49 (43%) in r²SCAN+rVV10, 0.33 (29%) in optB88-vdW and 0.29 (25%) in RPBE. In rev-vdW-DF2, all of them were too strong. RPBE's error is mostly that of NH₃ and two alkanes, which it binds too weakly or not at all. In rev-vdW-DF2, 7 differences between them of over 0.2 eV (0.61 on average) were 25% off, and 100% had the right sign. So rev-vdW-DF2 missed our pass mark (0.2 eV and 25%, with differences under 50% off and 85% right in sign). Trends between faces are barely tested. No measured case had a halogen, a precursor or a large ligand, or was on Mo or a compound.", "In all 26 whole reactions that were checked against tabulated enthalpies (of metal halides, carbonyls and RuO₄), all four methods put the way from the gaseous precursor to the film too far uphill, by a mean 1.6 to 1.9 eV a molecule (47% to 57% of the mean size). Their spread doesn't show this error, and how it's shared among the steps is unknown.", "A random 162 steps were searched again on PET-MAD alone, about three times as hard and from another seed. In rev-vdW-DF2 its top was over 0.1 eV lower (about 14% of a typical barrier) in 24, and that much higher in 11. Only 10 of the lower ones were converged saddles that lead to the products, and those were at most 0.5 eV lower.", "As a test of the program alone, VASP made r²SCAN+rVV10 single points on the same structures for 1099 steps of smaller fragments without spin. Its barriers differed from our DFT code's by a mean 0.004 eV (0.6% of their mean size), and by at most 0.03."], "outcome": "Its barrier is unknown, which doesn't show that the step is slow. The search with the potential found no path from these reactants to these products.", "reaction_energy_eV": {"rev-vdW-DF2": 0.85, "r²SCAN+rVV10": 0.87, "optB88-vdW": 0.95, "RPBE": 0.63, "range": "0.32 eV, 39% of their mean size (0.10 eV without RPBE)", "signs": "agree"}, "run_times": ["a search for a fragment's poses with the learned potential PET-MAD (90 atoms): 960 s on 16 vCPUs (AMD EPYC).", "a search for a step's saddles with the learned potential PET-MAD (91 atoms): 3,831 s on 16 vCPUs (AMD EPYC)."]}